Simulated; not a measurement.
{"formula": "Co3Ni12Cu", "space_group": "P4/mmm", "property": "relaxed structure and formation energy", "method": {"name": "r²SCAN", "program": "dft", "known_error": "On magnetic metals in our tests, it missed measured formation enthalpies by 0.08 eV per atom and volumes by 2% on average. Its competing phases and elements may have used any of our builds. Put on one zero, their energies agreed within 0.13 meV per atom in nine of ten, but about one magnetic run in fifty ended in another state."}, "notes": ["A learned potential took the relaxation's first steps, and DFT finished it. No distortion of lower symmetry was looked for, except any that an order of spins or orbitals brings, so the crystal may be unstable against one.", "The hull is built from a list of measured and predicted phases of these elements, in the same method. Most of those were relaxed by a learned potential and then loosely by DFT, which in a few left the potential's cell as it was.", "In our tests the cohesive energies of 22 transition metals missed by 0.4 eV per atom on average, and a compound carries its elements' errors in proportion.", "The states at the Fermi level are averaged over about 0.1 eV.", "A label such as Co1 counts that element's sites, in the structure's order.", "The formation energy is relative to ferromagnetic fcc Co (lower in r²SCAN than its usual form), ferromagnetic fcc Ni and fcc Cu.", "Our list of phases has no other structure of this formula, so none was compared.", "r²SCAN puts the magnetic metals Cr, Fe and Co too low in energy beside many of their compounds, so one that has been made can seem unstable, most of all where that element is among its competing phases. In our tests, the formation energies of CoSb, Co₂P, Zr₂Co, HfCo₂, FeGe, FeSi and Cr₃Si lay about 0.1 to 0.2 eV per atom above measured ones, but those of Pt's alloys with Cr or Fe (CrPt₃, FePt, FePt₃ and Fe₃Pt) lay about as far below.", "r²SCAN can give a metal moments that are too large, or that the real one lacks, and can choose the wrong order."], "values": {"formation_energy_eV_per_atom": 0.016, "energy_above_hull_meV_per_atom": 26, "cohesive_energy_eV_per_atom": 4.6, "band_gap_eV": 0.0, "states_at_fermi_level_per_eV_per_atom": 0.9, "unenhanced_sommerfeld_coefficient_mJ_per_K2_per_mol_of_atoms": 2.11, "density_g_per_cm3": 9.22, "volume_Å3_per_atom": 10.63, "magnetic_order": "ferromagnetic", "kind_of_order_is_decided_in_this_method": true, "net_moment_μB_per_formula_unit": 14.29, "dimensions_of_bonding": 3, "is_polar": false, "nearest_neighbours_Å": {"Co–Ni": 2.43, "Ni–Cu": 2.46, "Ni–Ni": 2.46}, "neighbours": {"Co1 and Co2": "12 Ni at 2.43 to 2.50 Å [cuboctahedron]", "Ni1 and Ni3": "4 Co at 2.46 Å and 8 Ni at 2.46 to 2.47 Å [cuboctahedron]", "Ni2": "4 Cu at 2.46 Å and 8 Ni at 2.49 Å [cuboctahedron]", "Ni4": "8 Ni (6 at 2.46 and 2 at 2.47 Å) and 4 Co (2 at 2.47 and 2 at 2.50 Å) [cuboctahedron]", "Ni5": "2 Co at 2.43 Å, 8 Ni (4 at 2.46, 2 at 2.47 and 2 at 2.49 Å) and 2 Cu at 2.49 Å [cuboctahedron]", "Cu": "12 Ni (4 at 2.46 and 8 at 2.49 Å) [cuboctahedron]"}, "shortest_distances_of_other_pairs_Å": {"Co–Co": 3.47, "Cu–Cu": 3.47, "Co–Cu": 3.49}, "lowest_mixture_of_other_formulas": [{"formula": "CoNi8", "space_group": "I4/mmm", "share_of_atoms": 0.723, "formation_energy_eV_per_atom": -0.007, "structure_is_from": "Alexandria"}, {"formula": "CoNi", "space_group": "Pmma", "share_of_atoms": 0.214, "formation_energy_eV_per_atom": -0.024, "structure_is_from": "our own calculations"}, {"formula": "Cu", "share_of_atoms": 0.062}], "energy_above_that_mixture_meV_per_atom": 26}, "structure": {"cell": {"a": 3.474, "c": 14.092}, "sites": [["Co", "1a", 0, 0, 0], ["Co", "2g", 0, 0, 0.2527], ["Ni", "1c", 0.5, 0.5, 0], ["Ni", "1d", 0.5, 0.5, 0.5], ["Ni", "2h", 0.5, 0.5, 0.2489], ["Ni", "4i", 0, 0.5, 0.125], ["Ni", "4i", 0, 0.5, 0.3736], ["Cu", "1b", 0, 0, 0.5]], "relaxed_in": "r²SCAN", "before_relaxation": {"source": "a calculated one from the Alexandria database", "space_group": "P4/mmm", "cell": {"a": 3.525, "c": 14.115}, "sites": [["Co", "1a", 0, 0, 0], ["Co", "2g", 0, 0, 0.2512], ["Ni", "1c", 0.5, 0.5, 0], ["Ni", "1d", 0.5, 0.5, 0.5], ["Ni", "2h", 0.5, 0.5, 0.2484], ["Ni", "4i", 0, 0.5, 0.1245], ["Ni", "4i", 0, 0.5, 0.3725], ["Cu", "1b", 0, 0, 0.5]]}}, "notes_on_the_results": {"notes": ["The relaxed crystal is itself among the listed phases, one from Alexandria."]}, "run_times": {"relaxation_and_ground_state": ["The learned potential PET-OMat, first guess at the structure, which DFT may not use (16 atoms): 8 s on 4 vCPUs (AMD EPYC).", "r²SCAN single point, 27 runs (16 atoms): from 23 s (256 k-points, light settings) to 2.6 min (256 k-points, spin-polarised, light settings) on 4 vCPUs (Intel Xeon), summing to 34 min.", "r²SCAN single point, 25 runs (spin-polarised): from 20 s (32 atoms, 128 k-points, light settings) to 3.2 min (32 atoms, 784 k-points) on 16 vCPUs, summing to 22 min.", "r²SCAN relaxation, 4 runs (spin-polarised, 5 steps): from 34 s (16 atoms, 256 k-points) to 84 s (32 atoms, 128 k-points) on 16 vCPUs, summing to 3.9 min.", "r²SCAN single point, with its SCF unconverged (32 atoms, 128 k-points, spin-polarised, light settings): 4.0 min on 16 vCPUs (Intel Xeon).", "r²SCAN single point, with its SCF unconverged (16 atoms, 256 k-points, spin-polarised, light settings): 9.6 min on 4 vCPUs (Intel Xeon).", "r²SCAN single point, 3 runs (32 atoms, 128 k-points, spin-polarised, light settings): 14 to 28 min each on 32 vCPUs (Intel Xeon), summing to 63 min.", "r²SCAN single point, 2 runs (spin-polarised, light settings): 2.2 min (32 atoms, 128 k-points) and 3.3 min (16 atoms, 256 k-points) on 16 vCPUs.", "r²SCAN single point with band energies (16 atoms, 1,568 k-points, bands at 141 k-points, spin-polarised): 1.7 min on 16 vCPUs (Intel Xeon).", "Together these used 47 vCPU-hours."]}}